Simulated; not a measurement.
{"formula": "Y2Al3Sn", "space_group": "Pmm2", "property": "Mössbauer parameters", "of": {"nucleus": "119Sn"}, "method": {"name": "r²SCAN", "program": "dft", "known_error": "In our tests its isomer shifts missed 27 measured ones by 0.12 mm/s on average, and its splittings were typically a quarter off, and too large for tin(II)."}, "notes": ["The parameters are for atoms at rest. Velocities are for the γ ray of 23.87 keV. The splitting has the sign of eQVzz, for the excited level's tabulated quadrupole moment Q of −132 mb (Stone, IAEA, INDC(NDS)-0833, 2021).", "The isomer shift is against CaSnO₃ or SnO₂, from the density at the nucleus by a straight line that is fitted to the measured shifts of 27 sites. How well it ranks similar crystals hasn't been tested.", "Spin–orbit coupling is left out, which can move the gradients at and beside Sn. In our tests it moved some heavy elements' by next to nothing, and Bi's in Bi₂Se₃ by over half."], "values": {"sites": {"Sn": {"isomer_shift_mm_per_s": 1.63, "quadrupole_splitting_mm_per_s": 0.36, "Vzz_1e21_V_per_m2": -4.29, "asymmetry": 0.16, "Vzz_axis": "along a"}}}, "structure": {"cell": {"a": 4.067, "b": 4.415, "c": 7.671}, "sites": [["Y", "1a", 0, 0, 0], ["Y", "1b", 0, 0.5, 0.4882], ["Al", "1c", 0.5, 0, 0.3235], ["Al", "1c", 0.5, 0, 0.6487], ["Al", "1d", 0.5, 0.5, 0.1707], ["Sn", "1d", 0.5, 0.5, 0.8301]], "relaxed_in": "r²SCAN", "starting_structure": "a guess, made by putting other elements into another crystal's structure, and relaxing or resizing it with learned potentials"}, "ground_state": {"method": "r²SCAN", "program": "dft", "energy_above_hull_meV_per_atom": 79, "magnetic_order": "none"}, "notes_on_the_results": {"notes": ["By Löwdin's projections, Sn's valence shell holds 1.16 s and 3.04 p electrons, of which the p orbital along the axis of Vzz holds 1.11 electrons, and the two across it 0.96 each on average. These counts move charge from anions to cations, so they compare only between sites with like neighbours, and to about 0.03 electron. In our tests an imbalance of under 0.2 electron followed the gradient poorly. In a few test crystals an s electron was worth about +3.6 mm/s of shift, and a p electron −0.4."]}, "run_times": {"this_property": ["r²SCAN single point with electric field gradients (6 atoms, 2,880 k-points): 25 s on 16 vCPUs (Intel Xeon).", "r²SCAN single point with electric field gradients (6 atoms, 1,320 k-points): 51 s on 4 vCPUs (Intel Xeon).", "r²SCAN single point (6 atoms, 640 k-points): 30 s on 4 vCPUs (Intel Xeon).", "Together these used 12 vCPU-minutes."]}}